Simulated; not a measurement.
{"material": "amorphous B₀.₆Hf₀.₄O₁.₇ on 4H-SiC", "family": "amorphous insulators on GaN and silicon carbide", "design": {"channel": "4H-SiC", "host": "B", "guest": "Hf", "share": 0.4, "nitrogen": 0}, "what": "one cell of amorphous B₀.₆Hf₀.₄O₁.₇", "formula": "Hf17B26O73", "method": "Quenched from the melt with the learned potential PET-MAD, which also gave the vibrations, and relaxed with its cell in r²SCAN (our DFT code). The gap with vibrations is from one snapshot, so its difference from the gap at rest is noisy. A gap is at Γ. It passes over one filled level for every 20 anions, and up to as many empty ones that are spread over fewer than ten atoms. The optical permittivity is from r²SCAN in VASP.", "check_against_measurements": {"summary": "Barriers for holes were compared with 18 photoemission values from three groups, mostly of simple oxides on GaN. A change of insulator within one group's values was 0.63 eV off, against 1.03 eV for predicting no change, but among the metal oxides alone it was hardly better than predicting no change. Barriers for electrons failed the same check (1.6 eV off, no better than no change), and oxynitrides, the interface's own dipole and the other properties are unchecked.", "properties": {"barrier for holes": {"bar": "missed, with an error in a change of 0.63 eV, where 0.5 was allowed and predicting no change gives 1.03", "least_change_taken_as_resolved": "0.65 eV"}}, "failed": {"barrier for electrons": "an error in a change of 1.63 eV, against a bar of 0.50 and 1.60 for predicting no change"}}, "known_limit": "Against 12 measured cases on GaN and SiC, ten of this method's conduction edges were within about 0.8 eV, as often high as low. MgO's was about 3 eV too low, and that of an oxide of Al and Ti 1.5 eV too high. So a change in the barrier for electrons between insulators was no better than predicting none.", "caveats": ["By our own rule, a cell is partly crystallised if its cations' strongest Bragg peak is over half a perfect crystal's. Glassy ones have 0.15 to 0.4 of it, and some lie between.", "The hybrid's gaps of these glasses can miss those of real films by about 2 eV either way. Silica's is 9.9 eV against a measured 8.9 (Afanas'ev and Stesmans, 2000), and MgO's barriers on GaN are 2.3 eV for holes and 0.1 for electrons, against a measured 1.2 and 2.8 (Supardan and colleagues, 2019)."], "quench_ps": 14.7, "partly_crystallised": false, "density_g_cm3": 5.08, "optical_permittivity_zz": 2.805, "gap_ev": {"r2scan": 5.231, "hse06": 6.412, "dielectric_dependent_pbe0": 8.273, "dielectric_dependent_pbe0_with_vibrations": 7.631}, "cations": {"B": {"anions_around": 3.115, "median_bond_angstrom": 1.379}, "Hf": {"anions_around": 6.529, "median_bond_angstrom": 2.129}}, "largest_force_left_ev_angstrom": 0.026, "structure_from_learned_potential": {"lattice_angstrom": [[11.432, 0.0, 0.0], [0.0, 11.432, 0.0], [0.0, 0.0, 11.432]], "sites_fractional": [["B", 0.0231, 0.1635, 0.5188], ["O", 0.5174, 0.5884, 0.874], ["O", 0.631, 0.5197, 0.0591], ["O", 0.3198, 0.5976, 0.8046], ["O", 0.682, 0.7144, 0.7579], ["O", 0.2159, 0.5182, 0.1588], ["B", 0.9064, 0.251, 0.9157], ["B", 0.7061, 0.704, 0.6332], ["O", 0.7189, 0.2417, 0.3057], ["Hf", 0.7868, 0.1368, 0.1614], ["O", 0.4493, 0.9566, 0.9595], ["O", 0.699, 0.8042, 0.5703], ["Hf", 0.341, 0.3383, 0.1411], ["Hf", 0.2287, 0.7291, 0.8636], ["O", 0.5526, 0.9468, 0.2136], ["O", 0.5208, 0.8492, 0.7938], ["O", 0.8663, 0.7351, 0.2316], ["Hf", 0.275, 0.1234, 0.3347], ["O", 0.5982, 0.4879, 0.3202], ["O", 0.0225, 0.4313, 0.3139], ["B", 0.762, 0.5463, 0.4927], ["B", 0.1477, 0.0772, 0.9237], ["O", 0.0367, 0.2789, 0.4665], ["O", 0.4474, 0.7078, 0.4657], ["B", 0.7108, 0.3248, 0.9201], ["B", 0.2012, 0.5754, 0.5163], ["O", 0.906, 0.2371, 0.7975], ["O", 0.1298, 0.0938, 0.4802], ["O", 0.9363, 0.0625, 0.0775], ["O", 0.1973, 0.2672, 0.2568], ["O", 0.2958, 0.263, 0.4632], ["O", 0.0558, 0.9988, 0.9152], ["O", 0.7446, 0.4244, 0.866], ["O", 0.3173, 0.8723, 0.8193], ["B", 0.7009, 0.8845, 0.4818], ["Hf", 0.2268, 0.7102, 0.1574], ["O", 0.7697, 0.6193, 0.4012], ["O", 0.4424, 0.4393, 0.7509], ["O", 0.9405, 0.9376, 0.5476], ["B", 0.1355, 0.4521, 0.1049], ["B", 0.9718, 0.9757, 0.9998], ["O", 0.1965, 0.6895, 0.5515], ["Hf", 0.4468, 0.58, 0.3476], ["O", 0.4261, 0.1882, 0.2604], ["O", 0.1925, 0.1026, 0.0316], ["O", 0.8123, 0.6146, 0.057], ["Hf", 0.4601, 0.0421, 0.1067], ["B", 0.4265, 0.8955, 0.8598], ["O", 0.1213, 0.6824, 0.9981], ["O", 0.0143, 0.4723, 0.1081], ["B", 0.5457, 0.4404, 0.0741], ["B", 0.9698, 0.7237, 0.2935], ["B", 0.3717, 0.3446, 0.7457], ["Hf", 0.7296, 0.5914, 0.9034], ["O", 0.8419, 0.4477, 0.232], ["B", 0.1956, 0.2512, 0.8066], ["O", 0.0742, 0.7389, 0.7645], ["O", 0.3408, 0.7322, 0.0106], ["Hf", 0.9556, 0.7129, 0.0549], ["B", 0.9588, 0.6996, 0.7706], ["B", 0.9594, 0.4555, 0.2138], ["O", 0.3934, 0.4102, 0.2913], ["B", 0.6511, 0.9349, 0.2782], ["O", 0.1298, 0.0515, 0.2424], ["O", 0.1722, 0.9033, 0.577], ["O", 0.7958, 0.2521, 0.9731], ["O", 0.12, 0.4937, 0.54], ["O", 0.9291, 0.2259, 0.2269], ["O", 0.6189, 0.14, 0.0831], ["O", 0.6, 0.7004, 0.1903], ["O", 0.6292, 0.7525, 0.949], ["O", 0.9035, 0.6573, 0.8685], ["O", 0.0021, 0.2552, 0.9796], ["O", 0.4298, 0.2122, 0.0351], ["O", 0.596, 0.2966, 0.9351], ["O", 0.3906, 0.6506, 0.2056], ["Hf", 0.5558, 0.3141, 0.324], ["O", 0.2474, 0.7824, 0.3236], ["Hf", 0.4967, 0.6626, 0.0525], ["Hf", 0.0239, 0.7909, 0.5683], ["Hf", 0.8754, 0.3159, 0.3789], ["O", 0.7504, 0.995, 0.245], ["O", 0.1778, 0.3484, 0.0601], ["O", 0.9079, 0.1267, 0.4652], ["Hf", 0.0739, 0.1953, 0.1261], ["O", 0.3168, 0.9964, 0.2049], ["O", 0.308, 0.9979, 0.4652], ["O", 0.7985, 0.4305, 0.4839], ["O", 0.4325, 0.4724, 0.0549], ["O", 0.0093, 0.1593, 0.6402], ["O", 0.2862, 0.5333, 0.4376], ["O", 0.101, 0.3041, 0.7576], ["O", 0.1902, 0.1322, 0.8268], ["O", 0.9195, 0.8701, 0.0033], ["B", 0.5544, 0.2391, 0.0371], ["B", 0.8655, 0.0187, 0.5053], ["O", 0.7157, 0.5899, 0.5978], ["O", 0.7492, 0.9946, 0.4975], ["Hf", 0.1705, 0.3854, 0.4091], ["O", 0.5635, 0.3358, 0.134], ["B", 0.0059, 0.2338, 0.7299], ["O", 0.9912, 0.7415, 0.4075], ["B", 0.3953, 0.2767, 0.5349], ["B", 0.4266, 0.5423, 0.812], ["Hf", 0.7345, 0.6047, 0.2311], ["B", 0.606, 0.7784, 0.833], ["O", 0.3749, 0.2706, 0.6512], ["O", 0.6471, 0.8656, 0.3775], ["O", 0.5016, 0.2896, 0.486], ["O", 0.9026, 0.7098, 0.6657], ["B", 0.1953, 0.0027, 0.5186], ["O", 0.2931, 0.3177, 0.8311], ["O", 0.0544, 0.6876, 0.2143], ["Hf", 0.3094, 0.807, 0.472], ["B", 0.1978, 0.9717, 0.1782], ["O", 0.1647, 0.8773, 0.1206]]}, "structure_after_r2scan": {"lattice_angstrom": [[11.556, 0.224, 0.163], [0.224, 11.48, -0.068], [0.163, -0.068, 11.054]], "sites_fractional": [["B", 0.0341, 0.1831, 0.5258], ["O", 0.5246, 0.5876, 0.8612], ["O", 0.6273, 0.5122, 0.0563], ["O", 0.3272, 0.5942, 0.7973], ["O", 0.6999, 0.7285, 0.7741], ["O", 0.166, 0.5283, 0.2276], ["B", 0.9081, 0.2685, 0.9446], ["B", 0.7585, 0.716, 0.6493], ["O", 0.7126, 0.23, 0.3046], ["Hf", 0.7838, 0.1192, 0.1549], ["O", 0.4334, 0.954, 0.9543], ["O", 0.7249, 0.8063, 0.5725], ["Hf", 0.3311, 0.3367, 0.1038], ["Hf", 0.2287, 0.7233, 0.8606], ["O", 0.5599, 0.9231, 0.2051], ["O", 0.5225, 0.8484, 0.7889], ["O", 0.8535, 0.7171, 0.2389], ["Hf", 0.2827, 0.1256, 0.337], ["O", 0.5919, 0.4699, 0.3178], ["O", 0.0127, 0.3701, 0.2596], ["B", 0.7708, 0.54, 0.5077], ["B", 0.1553, 0.0768, 0.9151], ["O", 0.0423, 0.2837, 0.449], ["O", 0.442, 0.7005, 0.4579], ["B", 0.7103, 0.3158, 0.915], ["B", 0.1923, 0.5821, 0.4956], ["O", 0.9265, 0.2502, 0.8241], ["O", 0.1333, 0.1003, 0.4885], ["O", 0.94, 0.0612, 0.0574], ["O", 0.211, 0.2589, 0.2285], ["O", 0.2856, 0.2771, 0.4488], ["O", 0.0766, 0.99, 0.9039], ["O", 0.7426, 0.4159, 0.8629], ["O", 0.3174, 0.8598, 0.8057], ["B", 0.7197, 0.8861, 0.4843], ["Hf", 0.2155, 0.7231, 0.1608], ["O", 0.7523, 0.6047, 0.4087], ["O", 0.4502, 0.4293, 0.7527], ["O", 0.9475, 0.9569, 0.5807], ["B", 0.1227, 0.489, 0.1211], ["B", 0.9863, 0.9691, 0.987], ["O", 0.192, 0.6939, 0.5419], ["Hf", 0.4451, 0.5729, 0.3357], ["O", 0.4448, 0.159, 0.2755], ["O", 0.1761, 0.127, 0.024], ["O", 0.792, 0.6254, 0.056], ["Hf", 0.4697, 0.0313, 0.1064], ["B", 0.421, 0.8901, 0.8517], ["O", 0.1226, 0.6731, 0.004], ["O", 0.999, 0.5129, 0.1089], ["B", 0.5477, 0.4301, 0.0645], ["B", 0.9526, 0.7394, 0.3007], ["B", 0.3745, 0.3432, 0.7513], ["Hf", 0.7231, 0.5852, 0.8983], ["O", 0.8298, 0.4371, 0.2219], ["B", 0.2167, 0.2452, 0.8215], ["O", 0.0681, 0.7309, 0.7605], ["O", 0.3352, 0.7318, 0.0046], ["Hf", 0.9467, 0.7027, 0.0579], ["B", 0.9545, 0.6967, 0.7759], ["B", 0.9426, 0.4412, 0.1896], ["O", 0.3858, 0.3973, 0.2615], ["B", 0.6561, 0.9205, 0.2735], ["O", 0.1344, 0.0487, 0.2506], ["O", 0.1721, 0.9081, 0.5833], ["O", 0.7926, 0.2535, 0.9855], ["O", 0.0959, 0.5186, 0.4907], ["O", 0.9165, 0.1745, 0.2496], ["O", 0.6218, 0.1246, 0.0728], ["O", 0.5654, 0.6702, 0.214], ["O", 0.6096, 0.7516, 0.9607], ["O", 0.9065, 0.6396, 0.8691], ["O", 0.9851, 0.2923, 0.0273], ["O", 0.4354, 0.2004, 0.0308], ["O", 0.6009, 0.2758, 0.9163], ["O", 0.3626, 0.6282, 0.1934], ["Hf", 0.5484, 0.2998, 0.3168], ["O", 0.249, 0.8005, 0.3233], ["Hf", 0.484, 0.6521, 0.0505], ["Hf", 0.0261, 0.8046, 0.5769], ["Hf", 0.8705, 0.299, 0.3808], ["O", 0.7532, 0.9732, 0.2287], ["O", 0.1868, 0.4185, 0.0456], ["O", 0.9109, 0.1415, 0.4925], ["Hf", 0.0607, 0.1919, 0.1501], ["O", 0.3204, 0.0005, 0.1985], ["O", 0.3112, 0.0006, 0.4728], ["O", 0.8068, 0.4234, 0.4916], ["O", 0.4375, 0.4632, 0.0337], ["O", 0.0341, 0.202, 0.6491], ["O", 0.2891, 0.5264, 0.439], ["O", 0.1205, 0.3117, 0.7999], ["O", 0.2108, 0.1248, 0.8166], ["O", 0.94, 0.8622, 0.9939], ["B", 0.5587, 0.2255, 0.0263], ["B", 0.874, 0.0303, 0.5229], ["O", 0.7543, 0.5932, 0.6209], ["O", 0.7675, 0.9963, 0.4904], ["Hf", 0.1689, 0.4007, 0.3705], ["O", 0.5698, 0.3243, 0.1203], ["B", 0.0264, 0.256, 0.7549], ["O", 0.9673, 0.7617, 0.4192], ["B", 0.3762, 0.2951, 0.5279], ["B", 0.4349, 0.5381, 0.8044], ["Hf", 0.7208, 0.591, 0.2359], ["B", 0.6064, 0.7824, 0.8398], ["O", 0.3442, 0.2887, 0.647], ["O", 0.6543, 0.8674, 0.3841], ["O", 0.4848, 0.308, 0.4862], ["O", 0.8905, 0.7326, 0.677], ["B", 0.198, 0.0082, 0.5268], ["O", 0.3157, 0.304, 0.8522], ["O", 0.0431, 0.7365, 0.2169], ["Hf", 0.3125, 0.8099, 0.476], ["B", 0.205, 0.9745, 0.1781], ["O", 0.1769, 0.8885, 0.1062]]}, "run_times": ["r²SCAN and HSE06 on the channel's crystal in our DFT code (8 atoms): 8 s on 16 vCPUs (Intel Xeon).", "melt, quench and vibrations of the glass with PET-MAD, 6 runs (116 atoms): 936 to 1,379 s each on 4 vCPUs (Intel Xeon).", "r²SCAN relaxation of the glass in our DFT code, 6 runs (116 atoms): 225 to 926 s each on 16 vCPUs (AMD EPYC).", "levels of the glass in our DFT code, once with HSE06 and twice with dielectric-dependent PBE0, 6 runs (116 atoms): 407 to 708 s each on 16 vCPUs (AMD EPYC, Intel Xeon).", "melt and quench of the insulator on the channel with PET-MAD, 10 runs (288 atoms): 691 to 1,654 s each on 16 vCPUs (AMD EPYC, Intel Xeon).", "r²SCAN relaxation of the stack in our DFT code, 10 runs (384 atoms): 227 to 401 s each on 16 vCPUs (Intel Xeon)."]}